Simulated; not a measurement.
{"material": "NbGe₂ on O-terminated diamond(001)", "family": "contacts to diamond", "design": {"semiconductor": "diamond", "face": "(001)", "contact": "NbGe2", "termination": "O"}, "name": "NbGe₂ on O-terminated diamond(001)", "semiconductor": "diamond", "semiconductor_face": "(001)", "contact": "NbGe2", "contact_structure": "CrSi₂ type", "contact_space_group": "P6_222", "spin": "none, so any magnetic order is left out", "terminating_element": "O", "segregated_element": null, "method": "Periodic cells of alternating semiconductor and contact, each with two interfaces and its own orientation of the contact, which takes the strain. The learned potential PET-MAD chose each cell's endings and arrangement. Our DFT code then relaxed all but the semiconductor's middle in r²SCAN (PAW, 480 eV). A barrier joins r²SCAN's Fermi level to the bulk's HSE06 band edges through the electrostatic potential in that middle, with spin–orbit coupling in the valence edge. It and the interface energy are means of the cell's two interfaces. The interface energy is against the bulk semiconductor and the strained contact, whose strain energy is the learned potential's, at the chemical potentials given, which are in the middle of any range that is left free, and against the pure element for any added atoms. That with no reservoir has each cell at the potentials that favour it least, of those that the two crystals allow. A relaxation has settled once its forces are under 0.12 eV/Å and the next step promises under 0.03 eV, or once they are under 0.35 eV/Å and two steps have gained under 0.03 eV.", "check_against_measurements": {"summary": "This method failed its comparison with measurements on such contacts. Against published hole barriers of 38 contacts on bare or terminated diamond, it was 0.62 eV off (root mean square), and 0.31 eV too high on average. The difference between two contacts or terminations was 0.66 eV off, which ties with the 0.67 eV of predicting none. Compounds and interface energies are unchecked. That comparison came before terminated faces were made to keep their order, and a rerun of most of those cases was no better. The calculated gap is 5.30 eV, against a measured 5.47 (as quoted by Baumann and Nemanich, Journal of Applied Physics 83, 2072, 1998). So these values are this method's, and aren't known to be a real contact's.", "properties": {}}, "notes": ["with one cell, the barrier is that of the arrangement found, and another search could give a different one", "the interface energy includes the added atoms' binding, against their own gas or crystal, so it can be negative", "every interface is clean and at 0 K; the search lets the outer 3 to 4 Å of each crystal mix, which for a reactive metal can take up most or all of the contact, as that may be only 11 Å thick", "the search is short and can miss the lowest arrangement, and the barriers have no image lowering or band bending", "the k-mesh is shifted to leave out the zone's centre, so states at a band's very edge aren't sampled; a negative barrier means that the Fermi level lies in the band, and its size is rough", "VASP supplied the band edges' small steps from the k-mesh to the true extrema, and the spin–orbit shift", "each face has one terminating atom for each of its outer atoms, and the search favoured arrangements that keep that layer on it under the contact"], "electron_barrier_eV": 3.23, "hole_barrier_eV": 2.07, "hse06_band_gap_eV": 5.3, "interface_energy_J_per_m2": -1.92, "interface_energy_with_no_reservoir_J_per_m2": -1.81, "values_are": "means over the cells", "cells_without_a_result": 0, "barrier_standard_error_eV": 0.52, "barrier_standard_error_is": "from the 0.52 eV by which such a contact's cells usually scatter", "chemical_potentials_against_the_elements_eV": {"C": 0.0, "Nb": -0.49, "Ge": -0.25}, "cells": [{"contact_face": "(10-11)", "contact_strains_percent": [1.1, -6.0], "area_angstrom2": 38.0, "formula": "C132Ge18Nb10O12", "electron_barrier_eV": 3.23, "hole_barrier_eV": 2.07, "interface_energy_J_per_m2": -1.92, "rough_electron_barriers_at_the_semiconductors_upper_and_lower_faces_from_the_field_in_its_middle_eV": [3.75, 2.71], "k_mesh": [6, 4, 1], "largest_force_eV_per_angstrom": 0.349, "relaxation_settled": true, "thickest_mixed_layer_angstrom": 0.0, "contact_atoms": 28, "contact_atoms_over_3.6_angstrom_from_the_semiconductors": 22, "structure_from_the_learned_potential": {"lattice_angstrom": [[-5.035, 0.0, 0.0], [-2.518, -7.553, 0.0], [-1.961, 0.063, 34.596]], "species": ["Nb", "Nb", "Ge", "Ge", "Ge", "Ge", "Ge", "Nb", "O", "O", "O", "O", "O", "O", "C", "C", "C", "C", "C", "C", "C", "C", "C", "C", "C", "C", "C", "C", "C", "C", "C", "C", "C", "C", "C", "C", "C", "C", "C", "C", "C", "C", "C", "C", "C", "C", "C", "C", "C", "C", "C", "C", "C", "C", "C", "C", "C", "C", "C", "C", "C", "C", "C", "C", "C", "C", "C", "C", "C", "C", "C", "C", "C", "C", "C", "C", "C", "C", "C", "C", "C", "C", "C", "C", "C", "C", "C", "C", "C", "C", "C", "C", "C", "C", "C", "C", "C", "C", "C", "C", "C", "C", "C", "C", "C", "C", "C", "C", "C", "C", "C", "C", "C", "C", "C", "C", "C", "C", "C", "C", "C", "C", "C", "C", "C", "C", "C", "C", "C", "C", "C", "C", "C", "C", "C", "C", "C", "C", "C", "C", "C", "C", "C", "C", "C", "C", "O", "O", "O", "O", "O", "O", "Nb", "Ge", "Nb", "Nb", "Ge", "Ge", "Ge", "Ge", "Ge", "Ge", "Nb", "Nb", "Nb", "Ge", "Ge", "Ge", "Ge", "Ge", "Ge", "Nb"], "cartesian_positions_angstrom": [[-6.07, -7.13, -14.534], [-4.868, -4.264, -13.75], [-4.838, -1.727, -13.388], [-3.384, -6.392, -13.24], [-2.414, -3.504, -12.644], [-2.363, -0.97, -12.589], [-5.077, -5.215, -11.344], [-5.025, -0.238, -11.12], [-6.305, -6.21, -10.213], [-3.822, -6.236, -10.215], [-3.687, -1.32, -10.152], [-1.209, -1.322, -10.082], [-5.041, -3.762, -9.697], [-2.516, -3.811, -9.656], [-4.218, -6.291, -8.861], [-5.868, -6.28, -8.864], [-3.326, -1.276, -8.853], [-3.742, -3.787, -8.837], [-1.295, -3.78, -8.834], [-1.675, -1.272, -8.817], [-6.211, -7.555, -8.052], [-3.851, -7.552, -8.029], [-3.812, -5.051, -8.007], [-6.252, -5.043, -8.009], [-3.735, -2.524, -8.013], [-1.293, -2.519, -7.998], [-2.51, -7.548, -7.206], [-2.514, -5.076, -7.151], [-5.032, -2.492, -7.151], [-5.03, -5.005, -7.078], [-2.516, -2.561, -7.071], [-5.034, -7.547, -7.059], [-5.032, -1.251, -6.267], [-2.514, -6.306, -6.258], [-5.028, -3.762, -6.225], [-2.52, -3.799, -6.221], [-2.518, -1.268, -6.2], [-5.029, -6.289, -6.198], [-3.782, -1.254, -5.343], [-1.25, -1.258, -5.345], [-3.767, -6.297, -5.335], [-3.774, -3.781, -5.333], [-6.293, -6.298, -5.337], [-6.292, -3.776, -5.338], [-3.772, -7.557, -4.448], [-1.257, -2.518, -4.449], [-3.78, -0.001, -4.446], [-6.296, -5.034, -4.448], [-3.78, -2.519, -4.449], [-3.774, -5.035, -4.442], [-5.036, -5.036, -3.561], [-5.036, -2.518, -3.561], [-2.518, -5.036, -3.561], [-2.518, -2.518, -3.561], [-2.518, 0.0, -3.561], [0.0, 0.0, -3.561], [-5.036, -3.777, -2.67], [-5.036, -1.259, -2.67], [-2.518, -3.777, -2.67], [-2.518, -1.259, -2.67], [-5.036, -6.294, -2.67], [-2.518, -6.294, -2.67], [-3.777, -6.294, -1.78], [-3.777, -3.777, -1.78], [-6.294, -6.294, -1.78], [-6.294, -3.777, -1.78], [-1.259, -1.259, -1.78], [-3.777, -1.259, -1.78], [-3.777, -5.036, -0.89], [-3.777, -2.518, -0.89], [-6.294, -5.036, -0.89], [-1.259, -2.518, -0.89], [-1.259, 0.0, -0.89], [-3.777, 0.0, -0.89], [-2.518, -7.553, 0.0], [-2.518, -5.036, 0.0], [-5.036, -7.553, 0.0], [-5.036, -5.036, 0.0], [-5.036, -2.518, 0.0], [-2.518, -2.518, 0.0], [-2.518, -6.294, 0.89], [-2.518, -3.777, 0.89], [-5.036, -6.294, 0.89], [-5.036, -3.777, 0.89], [-5.036, -1.259, 0.89], [-2.518, -1.259, 0.89], [-3.777, -1.259, 1.78], [-6.294, -6.294, 1.78], [-1.259, -1.259, 1.78], [-3.777, -6.294, 1.78], [-3.777, -3.777, 1.78], [-1.259, -3.777, 1.78], [-6.294, -7.553, 2.67], [-6.294, -5.036, 2.67], [-3.777, -7.553, 2.67], [-3.777, -5.036, 2.67], [-3.777, -2.518, 2.67], [-1.259, -2.518, 2.67], [-2.518, -2.518, 3.561], [-5.036, -7.553, 3.561], [-5.036, -2.518, 3.561], [-2.518, -7.553, 3.561], [-2.518, -5.036, 3.561], [-5.036, -5.036, 3.561], [-5.031, -1.262, 4.449], [-2.517, -3.778, 4.447], [-2.516, -6.298, 4.45], [-5.036, -3.781, 4.45], [-2.519, -1.254, 4.448], [-5.036, -6.29, 4.45], [-3.774, -1.255, 5.336], [-3.773, -3.783, 5.333], [-3.772, -6.295, 5.336], [-1.263, -3.769, 5.339], [-1.259, -1.258, 5.335], [-6.296, -6.285, 5.337], [-3.777, 0.008, 6.222], [-3.772, -2.523, 6.218], [-1.261, -2.512, 6.228], [-3.775, -7.553, 6.229], [-6.305, -5.024, 6.229], [-3.764, -5.041, 6.226], [-5.03, -5.032, 7.067], [-2.525, -0.014, 7.095], [-5.027, -2.496, 7.101], [-2.524, -2.542, 7.129], [-2.511, -7.531, 7.125], [-2.517, -5.035, 7.167], [-5.029, -3.77, 7.934], [-5.035, -6.297, 7.934], [-5.038, -1.189, 8.004], [-2.528, -1.324, 7.996], [-2.511, -6.288, 8.085], [-2.519, -3.783, 8.086], [-1.271, -1.262, 8.865], [-6.214, -3.78, 8.888], [-3.847, -6.292, 8.887], [-3.858, -3.762, 8.925], [-6.204, -6.3, 8.931], [-3.784, -1.254, 8.944], [-1.646, -0.02, 9.666], [-0.875, -2.509, 9.675], [-4.196, -5.02, 9.714], [-5.842, -5.038, 9.727], [-3.319, -0.023, 9.768], [-4.255, -2.482, 9.779], [-3.611, -7.542, 10.911], [-1.442, -2.633, 10.922], [-3.799, -4.96, 11.039], [-6.182, -5.075, 11.066], [-6.111, -7.535, 11.132], [-4.021, -2.477, 11.165], [-4.758, -6.342, 12.246], [-1.39, -1.367, 12.302], [-5.183, -3.76, 12.35], [-3.913, -1.127, 12.955], [-2.121, -5.999, 13.491], [-2.738, -3.274, 13.84], [-4.505, -5.051, 14.666], [-1.86, -0.076, 14.647], [-5.407, -2.307, 15.128], [-6.834, -7.046, 15.84], [-1.825, -4.485, 15.968], [-2.969, -1.67, 16.394], [-4.312, -6.3, 17.049], [-4.363, -3.733, 17.151], [-0.509, -0.907, 17.667], [-6.77, -5.596, 18.337], [-1.783, -3.021, 18.417], [-2.92, -0.197, 19.026], [-4.239, -4.836, 19.606], [-4.34, -2.291, 19.483]]}, "structure_relaxed_in_r2scan": {"lattice_angstrom": [[-5.035, 0.0, 0.0], [-2.518, -7.553, 0.0], [-2.001, -0.055, 34.564]], "species": ["Nb", "Nb", "Ge", "Ge", "Ge", "Ge", "Ge", "Nb", "O", "O", "O", "O", "O", "O", "C", "C", "C", "C", "C", "C", "C", "C", "C", "C", "C", "C", "C", "C", "C", "C", "C", "C", "C", "C", "C", "C", "C", "C", "C", "C", "C", "C", "C", "C", "C", "C", "C", "C", "C", "C", "C", "C", "C", "C", "C", "C", "C", "C", "C", "C", "C", "C", "C", "C", "C", "C", "C", "C", "C", "C", "C", "C", "C", "C", "C", "C", "C", "C", "C", "C", "C", "C", "C", "C", "C", "C", "C", "C", "C", "C", "C", "C", "C", "C", "C", "C", "C", "C", "C", "C", "C", "C", "C", "C", "C", "C", "C", "C", "C", "C", "C", "C", "C", "C", "C", "C", "C", "C", "C", "C", "C", "C", "C", "C", "C", "C", "C", "C", "C", "C", "C", "C", "C", "C", "C", "C", "C", "C", "C", "C", "C", "C", "C", "C", "C", "C", "O", "O", "O", "O", "O", "O", "Nb", "Ge", "Nb", "Nb", "Ge", "Ge", "Ge", "Ge", "Ge", "Ge", "Nb", "Nb", "Nb", "Ge", "Ge", "Ge", "Ge", "Ge", "Ge", "Nb"], "cartesian_positions_angstrom": [[-5.99, -7.05, -14.533], [-4.806, -4.214, -13.786], [-4.803, -1.659, -13.576], [-3.321, -6.351, -13.311], [-2.363, -3.449, -12.671], [-2.282, -0.924, -12.661], [-5.105, -5.254, -11.43], [-5.03, -0.267, -11.157], [-6.302, -6.203, -10.211], [-3.806, -6.242, -10.23], [-3.691, -1.298, -10.158], [-1.194, -1.306, -10.077], [-5.038, -3.753, -9.687], [-2.516, -3.81, -9.661], [-4.207, -6.287, -8.897], [-5.863, -6.274, -8.884], [-3.332, -1.268, -8.862], [-3.745, -3.777, -8.842], [-1.285, -3.777, -8.84], [-1.669, -1.271, -8.824], [-6.216, -7.542, -8.054], [-3.86, -7.544, -8.037], [-3.813, -5.045, -8.023], [-6.252, -5.043, -8.014], [-3.739, -2.516, -8.01], [-1.297, -2.52, -7.993], [-2.519, -7.556, -7.216], [-2.516, -5.071, -7.156], [-5.035, -2.492, -7.15], [-5.031, -4.998, -7.082], [-2.52, -2.556, -7.071], [-5.038, -7.544, -7.062], [-5.034, -1.25, -6.267], [-2.518, -6.31, -6.274], [-5.035, -3.754, -6.222], [-2.521, -3.798, -6.221], [-2.521, -1.266, -6.204], [-5.038, -6.284, -6.208], [-3.783, -1.254, -5.342], [-1.253, -1.255, -5.346], [-3.771, -6.298, -5.347], [-3.778, -3.783, -5.332], [-6.303, -6.294, -5.347], [-6.294, -3.78, -5.333], [-3.772, -7.554, -4.452], [-1.256, -2.515, -4.451], [-3.781, 0.003, -4.451], [-6.298, -5.039, -4.449], [-3.78, -2.517, -4.451], [-3.774, -5.042, -4.448], [-5.036, -5.036, -3.561], [-5.036, -2.518, -3.561], [-2.518, -5.036, -3.561], [-2.518, -2.518, -3.561], [-2.518, 0.0, -3.561], [0.0, 0.0, -3.561], [-5.036, -3.777, -2.67], [-5.036, -1.259, -2.67], [-2.518, -3.777, -2.67], [-2.518, -1.259, -2.67], [-5.036, -6.294, -2.67], [-2.518, -6.294, -2.67], [-3.777, -6.294, -1.78], [-3.777, -3.777, -1.78], [-6.294, -6.294, -1.78], [-6.294, -3.777, -1.78], [-1.259, -1.259, -1.78], [-3.777, -1.259, -1.78], [-3.777, -5.036, -0.89], [-3.777, -2.518, -0.89], [-6.294, -5.036, -0.89], [-1.259, -2.518, -0.89], [-1.259, 0.0, -0.89], [-3.777, 0.0, -0.89], [-2.518, -7.553, 0.0], [-2.518, -5.036, 0.0], [-5.036, -7.553, 0.0], [-5.036, -5.036, 0.0], [-5.036, -2.518, 0.0], [-2.518, -2.518, 0.0], [-2.518, -6.294, 0.89], [-2.518, -3.777, 0.89], [-5.036, -6.294, 0.89], [-5.036, -3.777, 0.89], [-5.036, -1.259, 0.89], [-2.518, -1.259, 0.89], [-3.777, -1.259, 1.78], [-6.294, -6.294, 1.78], [-1.259, -1.259, 1.78], [-3.777, -6.294, 1.78], [-3.777, -3.777, 1.78], [-1.259, -3.777, 1.78], [-6.294, -7.553, 2.67], [-6.294, -5.036, 2.67], [-3.777, -7.553, 2.67], [-3.777, -5.036, 2.67], [-3.777, -2.518, 2.67], [-1.259, -2.518, 2.67], [-2.518, -2.518, 3.561], [-5.036, -7.553, 3.561], [-5.036, -2.518, 3.561], [-2.518, -7.553, 3.561], [-2.518, -5.036, 3.561], [-5.036, -5.036, 3.561], [-5.037, -1.262, 4.451], [-2.518, -3.774, 4.448], [-2.519, -6.296, 4.448], [-5.038, -3.779, 4.453], [-2.518, -1.256, 4.45], [-5.037, -6.291, 4.452], [-3.778, -1.256, 5.337], [-3.772, -3.779, 5.339], [-3.774, -6.297, 5.339], [-1.267, -3.775, 5.342], [-1.261, -1.259, 5.342], [-6.302, -6.289, 5.34], [-3.784, 0.005, 6.226], [-3.775, -2.519, 6.223], [-1.264, -2.518, 6.233], [-3.779, -7.552, 6.232], [-6.307, -5.029, 6.236], [-3.77, -5.04, 6.229], [-5.036, -5.032, 7.079], [-2.532, -0.018, 7.104], [-5.029, -2.497, 7.105], [-2.528, -2.546, 7.134], [-2.516, -7.525, 7.133], [-2.524, -5.03, 7.173], [-5.029, -3.767, 7.945], [-5.041, -6.294, 7.937], [-5.037, -1.191, 8.005], [-2.539, -1.332, 8.005], [-2.514, -6.283, 8.091], [-2.521, -3.779, 8.102], [-1.275, -1.26, 8.861], [-6.216, -3.78, 8.903], [-3.85, -6.293, 8.887], [-3.856, -3.763, 8.948], [-6.212, -6.301, 8.938], [-3.795, -1.263, 8.96], [-1.662, -0.019, 9.66], [-0.895, -2.506, 9.679], [-4.189, -5.03, 9.732], [-5.825, -5.038, 9.749], [-3.327, -0.02, 9.768], [-4.282, -2.488, 9.816], [-3.62, -7.559, 10.906], [-1.498, -2.63, 10.909], [-3.769, -4.994, 11.047], [-6.129, -5.063, 11.096], [-6.13, -7.525, 11.125], [-4.057, -2.498, 11.194], [-4.748, -6.367, 12.236], [-1.481, -1.382, 12.27], [-5.212, -3.717, 12.488], [-4.023, -1.081, 13.0], [-2.062, -5.976, 13.488], [-2.766, -3.189, 13.797], [-4.338, -5.097, 14.605], [-1.83, -0.092, 14.604], [-5.38, -2.305, 15.115], [-6.806, -7.075, 15.794], [-1.813, -4.502, 15.881], [-2.896, -1.705, 16.337], [-4.255, -6.333, 17.008], [-4.337, -3.753, 17.077], [-0.451, -0.955, 17.593], [-6.74, -5.641, 18.27], [-1.76, -3.073, 18.346], [-2.873, -0.248, 18.958], [-4.243, -4.895, 19.52], [-4.302, -2.329, 19.445]]}}], "notes_on_the_results": {"notes": ["the search could add or remove atoms at the chemical potentials given, as if from a reservoir, and the interface energy includes what that gained; had the two crystals been their only source, with pure elements left over, the same cells would give −1.81 J/m², or less if those elements reacted in turn"]}, "run_times": ["structure search with the learned potential PET-MAD (172 atoms): 1,327 s on 16 vCPUs (AMD EPYC).", "r²SCAN relaxation in our DFT code (172 atoms): 434 s on 16 vCPUs (Intel Xeon).", "r²SCAN single point in our DFT code (172 atoms): 429 s on 16 vCPUs (AMD EPYC)."]}